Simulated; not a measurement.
{"formula": "Ag2AuZn8", "space_group": "C2/m", "property": "Bader charges", "method": {"name": "r²SCAN, with Bader's analysis of the density", "program": "our DFT code", "known_error": "In our tests on over 100 crystals, our DFT code's and VASP's mean charges of an element differed by 0.01 e in the median, and by about 0.3 e at most, in perchlorates, where our DFT code's match a calculation with all the electrons."}, "notes": ["Sites are numbered by element in the order of the structure's list, and are given only where an element's atoms differ by 0.05 e or more.", "A Bader charge is not an oxidation state: in a salt it's usually smaller, and in an alloy it also counts how the atoms share the space.", "Our own script averages the atoms' charges, and gives any maximum of the density on a bond between two like atoms of a non-metal or metalloid to those atoms.", "Electrons between the atoms, as in an electride, count as an atom's unless the density has a maximum there.", "The values leave out spin–orbit coupling."], "values": {"mean_charges_e": {"Ag": -0.34, "Au": -0.85, "Zn": 0.19}, "charges_of_unlike_sites_e": {"Zn1": 0.25, "Zn2": 0.14, "Zn3": 0.19}, "mean_basin_volumes_Å3": {"Ag": 19.3, "Au": 23.2, "Zn": 14.4}}, "structure": {"cell": {"a": 6.466, "b": 12.181, "c": 4.906, "beta": 113.35}, "sites": [["Ag", "4g", 0, 0.3023, 0], ["Au", "2c", 0, 0, 0.5], ["Zn", "4h", 0, 0.2192, 0.5], ["Zn", "4i", 0.4349, 0, 0.7271], ["Zn", "8j", 0.2146, 0.1134, 0.2239]], "relaxed_in": "r²SCAN", "starting_structure": "a calculated one from the Alexandria database"}, "ground_state": {"method": "r²SCAN", "program": "our DFT code", "energy_above_hull_meV_per_atom": 102, "magnetic_order": "none"}, "run_times": {"this_property": ["Our DFT code, r²SCAN single point with Bader charges (11 atoms, 576 k-points): 11 s on 16 vCPUs (AMD EPYC)."]}}